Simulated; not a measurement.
{"formula": "Y6MgIn5", "space_group": "Cmmm", "property": "surface energy and work function", "of": {"face": "(0 0 1)", "termination": "half a plane of MgIn2, with 3 Y at 1.89 Å beneath it as cut"}, "method": {"name": "r²SCAN on a slab", "program": "dft", "known_error": "In our r²SCAN tests, work functions were 0.2 eV too low on average and up to 0.7 (37 faces of 16 crystals), and five elements' mean surface energies within 21% of measurement; compounds' are untested."}, "notes": ["The surface stress is rough: in our test on one face of a metal, it went from 0.8 to 1.9 N/m with the mesh and the thickness.", "The cut leaves half of one plane on each side, and a face that ends in a whole plane can have very different values.", "The cut breaks 19.0 Y–In (3.18 to 3.32 Å), 9.5 Y–Mg (3.27 to 3.28 Å) and 4.7 Y–Y (3.74 Å) bonds per nm², for the two new faces together.", "The slab is bare and stoichiometric. A learned potential (PET-OMat) chose its cut and starting positions, from which r²SCAN relaxed it. A reconstruction may have been missed, and no other thickness was tried."], "values": {"surface_energy_J_per_m2": 1.15, "work_function_eV": 3.77, "tensile_surface_stress_averaged_over_directions_N_per_m": 0.8, "outer_atoms_move_out_from_slab_middle_A": {"Mg": 0.03, "In": -0.19}}, "structure": {"cell": {"a": 5.293, "b": 15.945, "c": 7.53}, "sites": [["Y", "4k", 0, 0, 0.2555], ["Y", "8n", 0, 0.331, 0.2484], ["Mg", "2b", 0.5, 0, 0], ["In", "2c", 0.5, 0, 0.5], ["In", "4i", 0, 0.1589, 0], ["In", "4j", 0, 0.1663, 0.5]], "relaxed_in": "r²SCAN", "starting_structure": "a calculated one from the Alexandria database", "slab": {"atoms": 48, "thickness_A": 15.1, "surface_cell": {"a": 5.29, "b": 15.95, "gamma": 90.0}}}, "ground_state": {"method": "r²SCAN", "program": "dft", "energy_above_hull_meV_per_atom": 31, "magnetic_order": "none"}, "notes_on_the_results": {"notes": ["Another cut of this face gives 1.2 J/m², as the mean of its two sides."]}, "run_times": {"this_property": ["The learned potential PET-OMat, first guess at the structure, which DFT may not use (12 atoms): 7 s on 4 vCPUs (Intel Xeon).", "The learned potential PET-OMat, screening and relaxations of candidate slabs, 3 runs (at most 112 atoms): from 31 s (1 face) to 3.4 min (14 faces) on 16 vCPUs, summing to 4.7 min.", "r²SCAN relaxation in a fixed cell, 4 runs (cell with vacuum): from 49 s (24 atoms, 35 k-points, 6 steps) to 2.5 min (48 atoms, 21 k-points, 4 steps) on 16 vCPUs (Intel Xeon), summing to 6.0 min.", "r²SCAN single point, 8 runs: from 25 s (12 atoms, 1,089 k-points) to 2.8 min (12 atoms, 800 k-points) on 16 vCPUs (Intel Xeon), summing to 10 min.", "Together these used 5.6 vCPU-hours.", "These runs were for 4 cuts of its faces together."]}}